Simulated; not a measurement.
{"formula": "Ho2Te5", "space_group": "Cmcm", "property": "orbital make-up of the electronic states", "method": {"name": "r²SCAN+rVV10, with Löwdin's projections of the states", "program": "our DFT code", "known_error": "In our tests on 61 crystals, our DFT code and VASP agreed within 0.05 eV on a centre and 1 point on a share nine times in ten, but another choice of orbitals often changes a share by 10 to 60% of itself, and typically moves a centre by 0.1 eV, or by 0.3 for an early metal's d and 0.7 for a metal's p."}, "notes": ["Our DFT code projects the states on free atoms' orbitals, made orthogonal by Löwdin's method, and our own script averages over energy, so counts and shares are approximate.", "A shell's centre is the mean energy of the middle 80% of its filled states, over all its element's atoms, and its marks are the means around their 10% and 90% points. Its count includes its share of the bonds, so a formally empty shell has one too.", "Energies are from the Fermi level, and states are counted down to −17 eV. A shell may have gaps between its marks, so its centre is a mean and needn't be a level. Weight in a distant band can pull a mark far out, and the centre too.", "Densities of states are of both spins, and are converged to about 5%, except beside narrow peaks and in dips. Those at the Fermi level are averaged over about 0.1 eV, so beside a steep edge they take in its tail.", "The rest of the states lies in shells that aren't named, such as most elements' outer s, or in no orbital, as between the atoms. Most metals' empty p shells aren't projected on, so their neighbours' counts and shares take in part of that weight.", "The d shell of Ho is wide enough to take in part of the neighbours' states, so its weight in the filled states and at the Fermi level can be too high.", "These states are calculated without spin–orbit coupling, which would split Te 5p.", "The remaining notes are on the crystal's structure and ground state.", "Ho is calculated as trivalent, with its 4f electrons held in the core, so their moment and levels are left out. Its PAW file is pslibrary's, regenerated with an added f projector that was set by agreement with VASP.", "The ground state's values with spin–orbit coupling are our DFT code's without it, plus the changes that VASP finds in r²SCAN, since our DFT code can't add it with our PAW files that hold 4f electrons in the core."], "values": {"filled_shells": {"Ho 5d": {"electrons_per_atom": 2.0, "centre_eV": null, "lower_mark_eV": null, "upper_mark_eV": -1.3}, "Te 5s": {"electrons_per_atom": 1.8, "centre_eV": -11.47, "lower_mark_eV": -13.3, "upper_mark_eV": -7.6}, "Te 5p": {"electrons_per_atom": 4.3, "centre_eV": -3.13, "lower_mark_eV": -5.8, "upper_mark_eV": -1.1}}, "states_at_the_fermi_level_per_eV_per_atom": 0.16, "mean_states_per_eV_per_atom_in_ranges_from_the_fermi_level": {"−1.5 to 0 eV": 0.41, "−0.3 to 0 eV": 0.17, "0 to 0.3 eV": 0.17, "0 to 1.5 eV": 0.2}, "shares_at_the_fermi_level_percent": {"Te 5p": 83, "Ho 5d": 7, "Te 5s": 6, "the rest": 4}, "states_at_the_fermi_level_per_eV_per_atom_of_its_element": {"Ho 5d": 0.039, "Te 5s": 0.014, "Te 5p": 0.18}}, "structure": {"cell": {"a": 4.349, "b": 43.189, "c": 4.331}, "sites": [["Ho", "4c", 0, 0.0991, 0.25], ["Ho", "4c", 0, 0.3072, 0.25], ["Te", "4c", 0, 0.1732, 0.25], ["Te", "4c", 0, 0.379, 0.25], ["Te", "4c", 0, 0.543, 0.25], ["Te", "4c", 0, 0.7502, 0.25], ["Te", "4c", 0, 0.9571, 0.25]], "relaxed_in": "r²SCAN+rVV10", "starting_structure": "a calculated one from the Materials Project"}, "ground_state": {"method": "r²SCAN+rVV10", "program": "our DFT code", "energy_above_hull_meV_per_atom": 15, "magnetic_order_without_4f_moments": "none"}, "notes_on_the_results": {"notes": ["Part of Ho 5d lies far down, among the s bands, which pull its lower mark down to −10.3 eV, and can pull its centre too, which comes out at −3.43 eV, so neither is given as a value.", "Within 1.5 eV of the Fermi level the density of states, per eV and atom and averaged over about 0.1 eV, is highest (0.82) at the lower end of that range. Within 1.5 eV of the Fermi level it is lowest (0.16) at the Fermi level."]}, "run_times": {"this_property": ["Our DFT code, r²SCAN+rVV10 single point with density of states (14 atoms, 8×8×8 k-mesh, 15×15×15 k-mesh for the density of states): 2.8 min on 16 vCPUs (AMD EPYC)."]}}